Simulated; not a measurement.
{"formula": "La2VN3", "space_group": "Immm", "property": "electric field gradients and quadrupole couplings", "method": {"name": "r²SCAN", "program": "dft", "known_error": "In our tests on 74 crystals, none a known magnet or with a U, 83 quadrupole couplings lay typically 10% from the measured ones, but small ones can be far off, and in four salts with nearly degenerate d orbitals Fe's Mössbauer splittings were mostly 1.6 to 3 times too large."}, "notes": ["The gradients are for atoms at rest. Vzz is the tensor's principal value of largest size. A coupling is the size of eQVzz/h, for the isotope's tabulated quadrupole moment Q (Stone, IAEA, INDC(NDS)-0833, 2021). A site's number counts its element's sites in the structure's order.", "The gradients are those of the magnetic state, whose order, uneven filling of the orbitals or slight distortion can give a site a gradient or an asymmetry that the structure's symmetry forbids. Where it makes a site's atoms differ, the largest is given. An NQR line leaves out the hyperfine field of that order, which would split it.", "The remaining notes are on the crystal's structure and ground state.", "r²SCAN can give a metal moments that are too large, or that the real one lacks, and can choose the wrong order."], "caution": "Some of these results are doubtful; see the notes after them.", "structure": {"cell": {"a": 3.634, "b": 3.921, "c": 12.886}, "sites": [["La", "4i", 0, 0, 0.3548], ["V", "2a", 0, 0, 0], ["N", "2d", 0.5, 0, 0.5], ["N", "4i", 0, 0, 0.1524]], "relaxed_in": "r²SCAN", "starting_structure": "a calculated one, made by putting other elements into a structure from the Materials Project or the Crystallography Open Database and relaxing it with the learned potential PET-OMat"}, "values": {"sites": {"La": {"Vzz_1e21_V_per_m2": -1.19, "asymmetry": 0.21, "isotope": "139La", "quadrupole_coupling_size_MHz": 5.94, "highest_NQR_line_MHz": 1.27}, "V": {"Vzz_1e21_V_per_m2": 11.9, "asymmetry": 0.07, "Vzz_axis": "along a", "isotope": "51V", "quadrupole_coupling_size_MHz": 14.9, "highest_NQR_line_MHz": 3.19}, "N1": {"Vzz_1e21_V_per_m2": 2.88, "asymmetry": 0.38, "isotope": "14N", "quadrupole_coupling_size_MHz": 1.42, "highest_NQR_line_MHz": 1.2}, "N2": {"Vzz_1e21_V_per_m2": 2.18, "asymmetry": 0.64, "isotope": "14N", "quadrupole_coupling_size_MHz": 1.08, "highest_NQR_line_MHz": 0.98}}}, "ground_state": {"method": "r²SCAN", "program": "dft", "energy_above_hull_meV_per_atom": 62, "magnetic_order": "antiferromagnetic"}, "notes_on_the_results": {"notes": ["By Löwdin's projections, V's d orbitals hold 3.50 electrons, and dxy + dx²−y² − (dxz + dyz)/2 − dz² is −0.31, with z along the axis of Vzz. These counts move charge from anions to cations, so they compare only between sites with like neighbours, and to about 0.03 electron. A positive imbalance makes Vzz more positive, but uneven p orbitals, which aren't counted, often outweigh it.", "At La, N1 and N2, a coarser mesh of k-points may change the gradient by up to a quarter, or by 0.04 × 10²¹ V/m² where it is small.", "The remaining notes are on the crystal's structure and ground state.", "The crystal lies 62 meV per atom above another structure of this formula, one built by analogy with a form of Sr₂VN₃, in space group C2/c.", "The ground state's bands, in r²SCAN, touch or overlap only slightly, and that functional can close a real gap."]}, "run_times": {"this_property": ["r²SCAN single point with electric field gradients, 2 runs (12 atoms, spin-polarised): 36 s (540 k-points) and 58 s (1,024 k-points) on 16 vCPUs.", "r²SCAN single point (12 atoms, 525 k-points, spin-polarised): 32 s on 16 vCPUs (AMD EPYC).", "Together these used 34 vCPU-minutes."]}}